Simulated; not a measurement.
{"material": "amorphous Ga₀.₉Sc₀.₁O₀.₉₁N₀.₃₉ on 4H-SiC", "family": "amorphous insulators on GaN and silicon carbide", "design": {"channel": "4H-SiC", "host": "Ga", "guest": "Sc", "share": 0.1, "nitrogen": 0.3}, "what": "one cell of amorphous Ga₀.₉Sc₀.₁O₀.₉₁N₀.₃₉", "formula": "Ga50Sc6N22O51", "method": "Quenched from the melt with the learned potential PET-MAD, which also gave the vibrations, and relaxed with its cell in r²SCAN (our DFT code). The gap with vibrations is from one snapshot, so its difference from the gap at rest is noisy. A gap is at Γ. It passes over one filled level for every 20 anions, and up to as many empty ones that are spread over fewer than ten atoms. The optical permittivity is from r²SCAN in VASP.", "check_against_measurements": {"summary": "Barriers for holes were compared with 18 photoemission values from three groups, mostly of simple oxides on GaN. A change of insulator within one group's values was 0.63 eV off, against 1.03 eV for predicting no change, but among the metal oxides alone it was hardly better than predicting no change. Barriers for electrons failed the same check (1.6 eV off, no better than no change), and oxynitrides, the interface's own dipole and the other properties are unchecked.", "properties": {"barrier for holes": {"bar": "missed, with an error in a change of 0.63 eV, where 0.5 was allowed and predicting no change gives 1.03", "least_change_taken_as_resolved": "0.65 eV"}}, "failed": {"barrier for electrons": "an error in a change of 1.63 eV, against a bar of 0.50 and 1.60 for predicting no change"}}, "known_limit": "Against 12 measured cases on GaN and SiC, ten of this method's conduction edges were within about 0.8 eV, as often high as low. MgO's was about 3 eV too low, and that of an oxide of Al and Ti 1.5 eV too high. So a change in the barrier for electrons between insulators was no better than predicting none.", "caveats": ["By our own rule, a cell is partly crystallised if its cations' strongest Bragg peak is over half a perfect crystal's. Glassy ones have 0.15 to 0.4 of it, and some lie between.", "The hybrid's gaps of these glasses can miss those of real films by about 2 eV either way. Silica's is 9.9 eV against a measured 8.9 (Afanas'ev and Stesmans, 2000), and MgO's barriers on GaN are 2.3 eV for holes and 0.1 for electrons, against a measured 1.2 and 2.8 (Supardan and colleagues, 2019)."], "quench_ps": 14.7, "partly_crystallised": false, "density_g_cm3": 4.959, "optical_permittivity_zz": 4.074, "gap_ev": {"r2scan": 2.157, "hse06": 3.1, "dielectric_dependent_pbe0": 3.787, "dielectric_dependent_pbe0_with_vibrations": 3.669}, "cations": {"Ga": {"anions_around": 4.18, "median_bond_angstrom": 1.91}, "Sc": {"anions_around": 6.0, "median_bond_angstrom": 2.145}}, "largest_force_left_ev_angstrom": 0.024, "structure_from_learned_potential": {"lattice_angstrom": [[11.783, 0.0, 0.0], [0.0, 11.783, 0.0], [0.0, 0.0, 11.783]], "sites_fractional": [["Ga", 0.836, 0.2767, 0.3587], ["Ga", 0.2863, 0.2714, 0.5943], ["Ga", 0.4593, 0.0275, 0.5583], ["O", 0.3796, 0.6649, 0.1046], ["O", 0.1849, 0.835, 0.0404], ["Ga", 0.1372, 0.5327, 0.6477], ["Ga", 0.062, 0.5839, 0.8913], ["O", 0.5345, 0.4818, 0.5585], ["Ga", 0.5209, 0.4409, 0.3983], ["Sc", 0.845, 0.385, 0.6465], ["O", 0.938, 0.4914, 0.1947], ["Ga", 0.4844, 0.4132, 0.9982], ["O", 0.6051, 0.6782, 0.7044], ["O", 0.0505, 0.4571, 0.9854], ["Ga", 0.0812, 0.4739, 0.1439], ["N", 0.318, 0.1447, 0.2861], ["Ga", 0.6511, 0.5409, 0.6533], ["O", 0.3312, 0.4486, 0.9888], ["N", 0.4183, 0.6956, 0.52], ["O", 0.5433, 0.5577, 0.9515], ["O", 0.0067, 0.611, 0.7477], ["N", 0.2427, 0.0418, 0.8987], ["Ga", 0.5356, 0.7744, 0.611], ["Ga", 0.3657, 0.17, 0.8723], ["Ga", 0.3142, 0.9982, 0.2217], ["N", 0.9533, 0.7804, 0.5595], ["O", 0.0279, 0.0306, 0.4294], ["Ga", 0.621, 0.9009, 0.3834], ["O", 0.6292, 0.3387, 0.0042], ["Ga", 0.6272, 0.2192, 0.4898], ["N", 0.8696, 0.0686, 0.1878], ["N", 0.2781, 0.239, 0.7524], ["Ga", 0.7137, 0.085, 0.2309], ["N", 0.4078, 0.9498, 0.1075], ["O", 0.1793, 0.5915, 0.1721], ["O", 0.64, 0.914, 0.8132], ["Ga", 0.8107, 0.8785, 0.5475], ["N", 0.7193, 0.1882, 0.8208], ["O", 0.5059, 0.0192, 0.4035], ["O", 0.7925, 0.8882, 0.3895], ["O", 0.9229, 0.3366, 0.7876], ["O", 0.3938, 0.5277, 0.3408], ["Ga", 0.0582, 0.3487, 0.8705], ["Ga", 0.4772, 0.6595, 0.3713], ["O", 0.5887, 0.7832, 0.0391], ["O", 0.7574, 0.693, 0.9023], ["Ga", 0.9221, 0.6112, 0.5219], ["Ga", 0.4731, 0.1653, 0.3175], ["Ga", 0.7276, 0.1297, 0.6712], ["Sc", 0.7666, 0.5513, 0.2705], ["Ga", 0.5363, 0.8615, 0.1618], ["Ga", 0.4791, 0.0959, 0.0626], ["Ga", 0.6471, 0.0645, 0.8861], ["O", 0.3557, 0.2021, 0.0422], ["O", 0.1674, 0.2493, 0.4881], ["Sc", 0.3203, 0.42, 0.821], ["O", 0.9992, 0.6842, 0.0015], ["Sc", 0.2078, 0.0801, 0.4322], ["O", 0.516, 0.7944, 0.3062], ["O", 0.2018, 0.8992, 0.5026], ["Ga", 0.1593, 0.1317, 0.7735], ["O", 0.7756, 0.5298, 0.0403], ["O", 0.7945, 0.5364, 0.5819], ["Ga", 0.8401, 0.4014, 0.1031], ["Ga", 0.3987, 0.5509, 0.5984], ["N", 0.0608, 0.1934, 0.8882], ["O", 0.7319, 0.1536, 0.3805], ["N", 0.888, 0.2717, 0.0353], ["Ga", 0.9534, 0.1174, 0.5432], ["Ga", 0.8532, 0.003, 0.0395], ["O", 0.2062, 0.6425, 0.9142], ["Ga", 0.8453, 0.6793, 0.0398], ["Ga", 0.2546, 0.2332, 0.1656], ["N", 0.7479, 0.3683, 0.2453], ["O", 0.0557, 0.0802, 0.6667], ["N", 0.512, 0.2864, 0.411], ["N", 0.3921, 0.7983, 0.8822], ["Sc", 0.3366, 0.4983, 0.176], ["Ga", 0.0469, 0.348, 0.4631], ["N", 0.0291, 0.8683, 0.8082], ["Ga", 0.8793, 0.2128, 0.8875], ["O", 0.8515, 0.8479, 0.0088], ["Ga", 0.6303, 0.3206, 0.8384], ["Ga", 0.3057, 0.9116, 0.9701], ["N", 0.4856, 0.0641, 0.8958], ["Ga", 0.9593, 0.206, 0.1577], ["Ga", 0.2958, 0.6958, 0.7969], ["O", 0.116, 0.1485, 0.1419], ["O", 0.1504, 0.4495, 0.7875], ["Ga", 0.2986, 0.7993, 0.5735], ["O", 0.8774, 0.0504, 0.8857], ["Ga", 0.8612, 0.7743, 0.3074], ["Ga", 0.1196, 0.0896, 0.992], ["O", 0.5866, 0.107, 0.6013], ["Ga", 0.9469, 0.9897, 0.7557], ["N", 0.0334, 0.4927, 0.5338], ["Ga", 0.0458, 0.7587, 0.6994], ["O", 0.8595, 0.6363, 0.3825], ["O", 0.7161, 0.2775, 0.6031], ["N", 0.5726, 0.1592, 0.1826], ["O", 0.2045, 0.3772, 0.1885], ["Ga", 0.7032, 0.8378, 0.9387], ["O", 0.2877, 0.436, 0.5997], ["O", 0.651, 0.9408, 0.2336], ["Ga", 0.0535, 0.8673, 0.4574], ["O", 0.9832, 0.2754, 0.2966], ["O", 0.1871, 0.9611, 0.2907], ["O", 0.3353, 0.1223, 0.5412], ["O", 0.3826, 0.5686, 0.7561], ["N", 0.8414, 0.0202, 0.6268], ["Ga", 0.4765, 0.9188, 0.8054], ["O", 0.649, 0.851, 0.5333], ["O", 0.6109, 0.5655, 0.3498], ["N", 0.2011, 0.7011, 0.6636], ["Ga", 0.0283, 0.8379, 0.9626], ["O", 0.6913, 0.9991, 0.0192], ["O", 0.0069, 0.8298, 0.3062], ["Ga", 0.6167, 0.3151, 0.1658], ["O", 0.4696, 0.3232, 0.8517], ["Sc", 0.0281, 0.9836, 0.2339], ["O", 0.0248, 0.9728, 0.052], ["N", 0.9139, 0.2703, 0.5093], ["Ga", 0.2272, 0.689, 0.0646], ["O", 0.7921, 0.7058, 0.1864], ["N", 0.6986, 0.4503, 0.7779], ["Ga", 0.6939, 0.5504, 0.9011], ["Ga", 0.4733, 0.6921, 0.9807], ["N", 0.4276, 0.8971, 0.6491], ["O", 0.4838, 0.4043, 0.1615]]}, "structure_after_r2scan": {"lattice_angstrom": [[11.822, -0.003, -0.171], [-0.003, 11.816, -0.067], [-0.171, -0.067, 11.701]], "sites_fractional": [["Ga", 0.834, 0.2768, 0.3595], ["Ga", 0.2851, 0.2697, 0.5954], ["Ga", 0.4605, 0.0268, 0.5579], ["O", 0.3816, 0.6667, 0.1041], ["O", 0.1852, 0.835, 0.04], ["Ga", 0.1355, 0.5325, 0.6454], ["Ga", 0.0612, 0.5842, 0.8899], ["O", 0.5347, 0.4816, 0.5573], ["Ga", 0.5204, 0.4404, 0.3957], ["Sc", 0.8484, 0.3846, 0.6442], ["O", 0.9422, 0.4934, 0.1943], ["Ga", 0.4863, 0.4137, 0.9972], ["O", 0.606, 0.6772, 0.7042], ["O", 0.0522, 0.4584, 0.9822], ["Ga", 0.0826, 0.4756, 0.1424], ["N", 0.3195, 0.145, 0.2861], ["Ga", 0.6536, 0.5402, 0.6536], ["O", 0.333, 0.4498, 0.9855], ["N", 0.4167, 0.6939, 0.5197], ["O", 0.5431, 0.5586, 0.954], ["O", 0.0075, 0.6106, 0.7436], ["N", 0.2414, 0.0424, 0.9002], ["Ga", 0.5368, 0.7745, 0.611], ["Ga", 0.3653, 0.1715, 0.874], ["Ga", 0.3124, 0.9986, 0.222], ["N", 0.9525, 0.7809, 0.5588], ["O", 0.0273, 0.0302, 0.4289], ["Ga", 0.6198, 0.9013, 0.384], ["O", 0.6307, 0.3396, 0.0059], ["Ga", 0.6301, 0.2188, 0.4891], ["N", 0.8716, 0.0708, 0.1893], ["N", 0.2759, 0.2385, 0.7537], ["Ga", 0.7152, 0.0814, 0.2282], ["N", 0.4044, 0.9506, 0.1076], ["O", 0.1826, 0.5922, 0.1687], ["O", 0.637, 0.9136, 0.8161], ["Ga", 0.8106, 0.878, 0.5489], ["N", 0.7185, 0.1872, 0.8241], ["O", 0.5033, 0.0171, 0.4023], ["O", 0.7905, 0.8886, 0.3906], ["O", 0.9224, 0.334, 0.7872], ["O", 0.393, 0.5264, 0.3387], ["Ga", 0.0608, 0.3482, 0.8687], ["Ga", 0.4758, 0.6587, 0.371], ["O", 0.5859, 0.7866, 0.0393], ["O", 0.7537, 0.6947, 0.9061], ["Ga", 0.9197, 0.6092, 0.5213], ["Ga", 0.4755, 0.1637, 0.3155], ["Ga", 0.7291, 0.1293, 0.6736], ["Sc", 0.7587, 0.5539, 0.266], ["Ga", 0.5303, 0.8602, 0.1631], ["Ga", 0.4766, 0.094, 0.0635], ["Ga", 0.6453, 0.0651, 0.8874], ["O", 0.3566, 0.2035, 0.0431], ["O", 0.1654, 0.2469, 0.4879], ["Sc", 0.3206, 0.4196, 0.8158], ["O", 0.9988, 0.6836, 0.0005], ["Sc", 0.2083, 0.0808, 0.4325], ["O", 0.5144, 0.7931, 0.307], ["O", 0.2011, 0.8992, 0.5038], ["Ga", 0.1585, 0.1313, 0.7753], ["O", 0.7754, 0.5304, 0.0436], ["O", 0.794, 0.5355, 0.5814], ["Ga", 0.8411, 0.4019, 0.1059], ["Ga", 0.3999, 0.5497, 0.5975], ["N", 0.0619, 0.1941, 0.8889], ["O", 0.7329, 0.1527, 0.3797], ["N", 0.8911, 0.2734, 0.0382], ["Ga", 0.9518, 0.1164, 0.5428], ["Ga", 0.8578, 0.0049, 0.0389], ["O", 0.2051, 0.6439, 0.9117], ["Ga", 0.8472, 0.6793, 0.0413], ["Ga", 0.2565, 0.2344, 0.1662], ["N", 0.7495, 0.3699, 0.2465], ["O", 0.0556, 0.0771, 0.6666], ["N", 0.5162, 0.2868, 0.4078], ["N", 0.3894, 0.7994, 0.8813], ["Sc", 0.3375, 0.4976, 0.1711], ["Ga", 0.0445, 0.3448, 0.4566], ["N", 0.028, 0.8673, 0.8095], ["Ga", 0.8801, 0.2139, 0.8897], ["O", 0.8554, 0.8487, 0.0122], ["Ga", 0.632, 0.321, 0.8388], ["Ga", 0.303, 0.911, 0.9691], ["N", 0.4848, 0.0646, 0.8963], ["Ga", 0.9632, 0.2071, 0.1614], ["Ga", 0.2941, 0.6945, 0.7955], ["O", 0.1171, 0.1516, 0.1445], ["O", 0.1502, 0.4471, 0.7836], ["Ga", 0.2992, 0.7982, 0.5728], ["O", 0.8807, 0.0514, 0.8859], ["Ga", 0.8583, 0.7747, 0.3088], ["Ga", 0.1201, 0.0901, 0.9939], ["O", 0.5887, 0.1071, 0.5991], ["Ga", 0.9482, 0.9899, 0.7563], ["N", 0.0309, 0.4901, 0.5299], ["Ga", 0.0467, 0.7587, 0.6988], ["O", 0.8531, 0.6369, 0.382], ["O", 0.7193, 0.2763, 0.6057], ["N", 0.5739, 0.1581, 0.1816], ["O", 0.2069, 0.3785, 0.1848], ["Ga", 0.7024, 0.8399, 0.9448], ["O", 0.2907, 0.4327, 0.6013], ["O", 0.6472, 0.9406, 0.2339], ["Ga", 0.0522, 0.8681, 0.4601], ["O", 0.9836, 0.2809, 0.3014], ["O", 0.1874, 0.9613, 0.2909], ["O", 0.3374, 0.1225, 0.5427], ["O", 0.3822, 0.5695, 0.7557], ["N", 0.8413, 0.0211, 0.6272], ["Ga", 0.4746, 0.9177, 0.8068], ["O", 0.6492, 0.8497, 0.5343], ["O", 0.6088, 0.5658, 0.348], ["N", 0.1994, 0.7004, 0.6598], ["Ga", 0.0269, 0.8378, 0.9645], ["O", 0.6965, 0.9997, 0.0198], ["O", 0.0038, 0.8291, 0.3073], ["Ga", 0.6173, 0.3137, 0.1668], ["O", 0.4709, 0.3234, 0.8503], ["Sc", 0.0272, 0.9812, 0.2371], ["O", 0.0275, 0.9742, 0.0539], ["N", 0.9144, 0.2691, 0.5106], ["Ga", 0.2291, 0.6902, 0.0639], ["O", 0.789, 0.708, 0.1845], ["N", 0.6988, 0.4506, 0.78], ["Ga", 0.6912, 0.552, 0.9029], ["Ga", 0.4723, 0.6925, 0.9798], ["N", 0.4288, 0.8965, 0.6476], ["O", 0.4854, 0.404, 0.1611]]}, "run_times": ["r²SCAN and HSE06 on the channel's crystal in our DFT code (8 atoms): 8 s on 16 vCPUs (Intel Xeon).", "melt, quench and vibrations of the glass with PET-MAD, 6 runs (129 atoms): 952 to 2,418 s each on 4 vCPUs (AMD EPYC, Intel Xeon).", "r²SCAN relaxation of the glass in our DFT code, 6 runs (129 atoms): 241 to 746 s each on 16 vCPUs (AMD EPYC, Intel Xeon).", "levels of the glass in our DFT code, once with HSE06 and twice with dielectric-dependent PBE0, 6 runs (129 atoms): 669 to 1,073 s each on 16 vCPUs (AMD EPYC, Intel Xeon).", "melt and quench of the insulator on the channel with PET-MAD, 10 runs (296 atoms): 931 to 2,031 s each on 16 vCPUs (AMD EPYC, Intel Xeon).", "r²SCAN relaxation of the stack in our DFT code, 10 runs (392 atoms): 174 to 614 s each on 16 vCPUs (AMD EPYC, Intel Xeon)."]}